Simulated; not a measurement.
{"formula": "BaSc2Sb2O", "space_group": "P4/mmm", "property": "Bader charges", "method": {"name": "r²SCAN+rVV10, with Bader's analysis of the density", "program": "our DFT code", "known_error": "In our tests on over 100 crystals, our DFT code's and VASP's mean charges of an element differed by 0.01 e in the median, and by about 0.3 e at most, in perchlorates, where our DFT code's match a calculation with all the electrons."}, "notes": ["A Bader charge is not an oxidation state: in a salt it's usually smaller, and in an alloy it also counts how the atoms share the space.", "Our own script averages the atoms' charges, and gives any maximum of the density on a bond between two like atoms of a non-metal or metalloid to those atoms.", "Electrons between the atoms, as in an electride, count as an atom's unless the density has a maximum there.", "The values leave out spin–orbit coupling."], "structure": {"cell": {"a": 4.361, "c": 7.816}, "sites": [["Ba", "1a", 0, 0, 0], ["Sc", "2e", 0, 0.5, 0.5], ["Sb", "2h", 0.5, 0.5, 0.2415], ["O", "1b", 0, 0, 0.5]], "relaxed_in": "r²SCAN+rVV10", "starting_structure": "a calculated one from the Alexandria database"}, "values": {"mean_charges_e": {"Ba": 1.35, "Sc": 1.67, "Sb": -1.62, "O": -1.45}, "mean_basin_volumes_Å3": {"Ba": 28.4, "Sc": 11.0, "Sb": 41.5, "O": 15.3}}, "ground_state": {"method": "r²SCAN+rVV10", "program": "our DFT code", "energy_above_hull_meV_per_atom": 20, "magnetic_order": "none"}, "run_times": {"this_property": ["Our DFT code, r²SCAN+rVV10 single point with Bader charges (6 atoms, 576 k-points): 17 s on 4 vCPUs (AMD EPYC)."]}}